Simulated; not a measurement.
{"formula": "K6InSn2", "space_group": "R-3m", "property": "plasma frequency and Fermi velocity", "method": {"name": "r²SCAN", "program": "The DFT code and BoltzTraP2 26.3.1", "known_error": "In our tests on 28 metals, its plasma frequencies missed the measured ones by 13% in the median and were mostly too high, most of all in the magnets Fe and FeSn, at 1.7 and 2.6 times the measured."}, "notes": ["BoltzTraP2 interpolated the bands from 169 irreducible k-points. The sums over the Fermi surface are at 300 K, without spin–orbit coupling. The plasma frequency is Drude's, unscreened. All electrons are taken to have one mean free path λ, which isn't calculated. Correlations that make electrons heavier are left out."], "structure": {"cell": {"a": 6.304, "c": 33.792}, "sites": [["K", "6c", 0, 0, 0.1895], ["K", "6c", 0, 0, 0.3002], ["K", "6c", 0, 0, 0.4216], ["In", "3a", 0, 0, 0], ["Sn", "6c", 0, 0, 0.0825]], "relaxed_in": "r²SCAN", "starting_structure": "a calculated one from the Alexandria database"}, "values": {"plasma_frequency_eV": 2.09, "rms_fermi_velocity_1e5_m_per_s": 4.68, "resistivity_times_mean_free_path_1e-16_ohm_m2": 56.2, "lowest_plasma_frequency_eV": 1.07, "highest_plasma_frequency_eV": 3.29, "resistivity_times_mean_free_path_along_best_axis_1e-16_ohm_m2": 25.1, "resistivity_times_mean_free_path_along_worst_axis_1e-16_ohm_m2": 149}, "ground_state": {"method": "r²SCAN", "program": "dft", "energy_above_hull_meV_per_atom": 0, "magnetic_order": "none"}, "notes_on_the_results": {"notes": ["The plasma frequency is 1.07 eV in the ab plane and 3.29 along c, with a root mean square of 2.09. On their own k-mesh, these sums have 0.33 states per eV and atom at the Fermi level.", "The resistivity times λ is 149 × 10⁻¹⁶ Ω m² in the ab plane and 25.1 along c, with a harmonic mean of 56.2."]}, "run_times": {"this_property": ["r²SCAN single point with band energies (9 atoms, 196 k-points, bands at 32 k-points): 16 s on 4 vCPUs (Intel Xeon).", "r²SCAN single point with band energies, 4 runs (9 atoms, 196 k-points): from 14 s (bands at 66 k-points) to 24 s (bands at 320 k-points) on 16 vCPUs (Intel Xeon), summing to 79 s.", "BoltzTraP2, band interpolation and Boltzmann transport, 3 runs (9 atoms, 2 bands): from 2 s (32 irreducible k-points) to 2 s (169 irreducible k-points) on 4 vCPUs (AMD EPYC), summing to 6 s.", "Together these used 23 vCPU-minutes."]}}